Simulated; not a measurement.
{"formula": "La4Ga2O", "space_group": "I4/mmm", "property": "electron–phonon coupling and superconductivity", "method": {"name": "An attempt at harmonic phonons and their coupling to the electrons by linear response in r²SCAN, without spin–orbit coupling", "program": "dft", "known_error": "In our tests, several metals that have been made had an imaginary phonon in PBEsol, and of the 48 that didn't, three had one in r²SCAN."}, "structure": {"cell": {"a": 4.863, "c": 16.47}, "sites": [["La", "4c", 0, 0.5, 0], ["La", "4e", 0, 0, 0.1803], ["Ga", "4e", 0, 0, 0.366], ["O", "2a", 0, 0, 0]], "relaxed_in": "r²SCAN", "starting_structure": "a calculated one from the Alexandria database"}, "values": {"electron_phonon_coupling_lambda": null, "superconducting_temperature_K": null}, "ground_state": {"method": "r²SCAN", "program": "dft", "energy_above_hull_meV_per_atom": 71, "magnetic_order": "none"}, "notes_on_the_results": {"notes": ["No value is given. In r²SCAN it has an imaginary harmonic phonon, of 3.5i meV at q = (0.33, 0.33, 0) in the reciprocal axes of the cell that is given. The crystal may distort, or be held by its atoms' own motion, or the functional may be wrong. A mode this small can also come from too few k-points. In that phonon, La has 51% of the atoms' mean square displacement, O 34% and Ga 15%. That displacement is 52% along c and 48% in the plane of a and b. Of the mean square motion between La and its nearest neighbours (O and Ga), 28% is along the bonds and the rest across them."]}, "run_times": {"this_property": ["r²SCAN single point, 2 runs (7 atoms): 5 s (75 k-points) and 14 s (512 k-points) on 4 vCPUs (Intel Xeon 6975P-C).", "r²SCAN relaxation (7 atoms, 243 k-points, 2 steps): 18 s on 4 vCPUs (Intel Xeon Platinum 8175M).", "r²SCAN DFPT electron–phonon coupling with its ground state, Boltzmann resistivity and Eliashberg equations, stopped early after an imaginary phonon (7 atoms, 243 k-points, 9-point q-mesh): 76 s on 60 vCPUs (Intel Xeon).", "Together these used 78 vCPU-minutes."]}}